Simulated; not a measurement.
{"formula": "LaCu2AlS4", "space_group": "I222", "property": "Raman spectrum", "method": {"name": "harmonic modes at Γ, from force constants, Born charges and Raman tensors by perturbation theory in r²SCAN, with Placzek's formula for a powder's areas at 532 nm and 300 K, off resonance", "program": "The DFT code, with our own scripts for the modes, their symmetries and their areas", "known_error": "In our tests on 40 insulators, half of 110 measured Raman lines were met within 1.4%, and nine in ten within 7%; none of those crystals had an imaginary mode at Γ."}, "notes": ["Strongest means of largest area. Widths aren't calculated, and a narrow line may stand taller.", "A mode whose frequency is imaginary or zero has no Raman strength.", "Only a few kinds of bond are examined in naming a mode's motion, so it may also stretch others.", "A negative frequency is an imaginary one.", "Copper's filled 3d levels lie too high in r²SCAN, which often makes the gap far too narrow, so the electrons' response may be several times too large.", "Stability away from Γ wasn't calculated.", "The remaining notes are on the crystal's structure and ground state.", "r²SCAN puts Cu's and Ag's filled d levels too high, so such a compound's gap is typically 0.6 to 1.1 eV too narrow, and can close."], "caution": "Some of these results are doubtful; see the notes after them.", "values": {"lines_allowed_by_symmetry": 21, "strongest_line_cm-1": null, "strongest_line_percent_of_area": null, "strongest_line_efficiency_1e-9_per_cm_per_sr": null, "total_efficiency_1e-9_per_cm_per_sr": null, "lines": [{"frequency_cm-1": -40, "symmetry": "B3", "area_percent_of_strongest": null, "kinetic_energy_and_motion": "Cu 91%; stretches Cu–S"}, {"frequency_cm-1": -24, "symmetry": "B2", "area_percent_of_strongest": null, "kinetic_energy_and_motion": "Cu 77%, S 18%; stretches Cu–S"}, {"frequency_cm-1": 70, "symmetry": "B1", "area_percent_of_strongest": null, "kinetic_energy_and_motion": "Cu 65%, La 30%"}, {"frequency_cm-1": 73, "symmetry": "A", "area_percent_of_strongest": null, "kinetic_energy_and_motion": "Cu 100%"}, {"frequency_cm-1": 77, "symmetry": "B3", "area_percent_of_strongest": null, "kinetic_energy_and_motion": "La 56%, Cu 22%, S 20%"}, {"frequency_cm-1": 79, "symmetry": "B2", "area_percent_of_strongest": null, "kinetic_energy_and_motion": "La 56%, Cu 24%, S 19%"}, {"frequency_cm-1": 140, "symmetry": "B1", "area_percent_of_strongest": null, "kinetic_energy_and_motion": "S 47%, La 36%"}, {"frequency_cm-1": 145, "symmetry": "B2", "area_percent_of_strongest": null, "kinetic_energy_and_motion": "S 36%, Cu 34%, Al 24%"}, {"frequency_cm-1": 174, "symmetry": "B3", "area_percent_of_strongest": null, "kinetic_energy_and_motion": "S 85%"}, {"frequency_cm-1": 185, "symmetry": "B2", "area_percent_of_strongest": null, "kinetic_energy_and_motion": "S 92%"}, {"frequency_cm-1": 187, "symmetry": "A", "area_percent_of_strongest": null, "kinetic_energy_and_motion": "S 100%"}, {"frequency_cm-1": 190, "symmetry": "B3", "area_percent_of_strongest": null, "kinetic_energy_and_motion": "S 50%, Al 33%, Cu 17%"}, {"frequency_cm-1": 234, "symmetry": "A", "area_percent_of_strongest": null, "kinetic_energy_and_motion": "S 100%; stretches Cu–S"}, {"frequency_cm-1": 256, "symmetry": "B1", "area_percent_of_strongest": null, "kinetic_energy_and_motion": "S 81%, Al 18%"}, {"frequency_cm-1": 290, "symmetry": "B1", "area_percent_of_strongest": null, "kinetic_energy_and_motion": "S 95%; stretches Cu–S"}, {"frequency_cm-1": 312, "symmetry": "B3", "area_percent_of_strongest": null, "kinetic_energy_and_motion": "S 62%, Cu 36%; stretches Cu–S"}, {"frequency_cm-1": 319, "symmetry": "B2", "area_percent_of_strongest": null, "kinetic_energy_and_motion": "S 57%, Cu 33%; stretches Cu–S"}, {"frequency_cm-1": 342, "symmetry": "A", "area_percent_of_strongest": null, "kinetic_energy_and_motion": "S 100%"}, {"frequency_cm-1": 443, "symmetry": "B2", "area_percent_of_strongest": null, "kinetic_energy_and_motion": "Al 52%, S 47%; stretches Al–S"}, {"frequency_cm-1": 444, "symmetry": "B3", "area_percent_of_strongest": null, "kinetic_energy_and_motion": "Al 52%, S 48%; stretches Al–S"}, {"frequency_cm-1": 452, "symmetry": "B1", "area_percent_of_strongest": null, "kinetic_energy_and_motion": "Al 58%, S 42%; stretches Al–S"}], "optical_modes_by_where_symmetry_allows_them": {"Raman": "4A", "Raman and infrared": "5B1 + 6B2 + 6B3"}, "mean_electronic_permittivity": 7.9}, "structure": {"cell": {"a": 6.307, "b": 6.649, "c": 7.507}, "sites": [["La", "2a", 0, 0, 0], ["Cu", "4j", 0, 0.5, 0.1818], ["Al", "2c", 0, 0, 0.5], ["S", "8k", 0.2088, 0.1925, 0.3276]], "relaxed_in": "r²SCAN", "starting_structure": "a calculated one from the Alexandria database"}, "ground_state": {"method": "r²SCAN", "program": "dft", "energy_above_hull_meV_per_atom": 78, "magnetic_order": "none"}, "notes_on_the_results": {"notes": ["By the unsettled areas, the line of largest area above 50 cm⁻¹, at 73 cm⁻¹ and of symmetry A, has an efficiency of 2095 × 10⁻⁹ per cm and steradian, and 30% of the area of all the transverse lines above 50 cm⁻¹. Together, they have 7058 × 10⁻⁹ per cm and steradian.", "The line at 234 cm⁻¹ is 90% as strong as the strongest, so a small error could make them change places.", "No strongest line or area counts as a value, since the structure is unstable as calculated.", "In the vibration at 73 cm⁻¹, with the largest move of an atom taken as 0.1 Å, the first-order changes of length include −0.01 to +0.04 Å for Cu–S (2.24 to 2.67 Å long, and changing most at 2.67) and −0.20 Å for Cu–Cu (2.73 Å long).", "With a least direct gap of only 0.83 eV in r²SCAN, the Raman strengths are rough, and in our test a gap of 1.2 eV gave ZnO the wrong strongest line. They grow fast as a gap narrows, so any error in the gap shows in them, and a laser of 2.33 eV that is near the real gap, or above it, gives other strengths, by resonance.", "An imaginary frequency means that in r²SCAN the crystal would distort along that vibration. Moving the atoms along the vibration at 40i cm⁻¹ would lower the space group to C2.", "Polar modes are given at their transverse frequencies, with only the Raman area that is scattered within about 15 cm⁻¹ of those. Their longitudinal and oblique waves scatter at other frequencies, up to 474 cm⁻¹, and are left out of the lines, the total and the shares."]}, "run_times": {"this_property": ["r²SCAN DFPT Γ-point phonons, permittivity and Born charges with their ground state (8 atoms, 144 k-points, further k-points of its own for the field's response): 42 s on 16 vCPUs (Intel Xeon).", "r²SCAN DFPT Γ-point phonons with their ground state (8 atoms, 576 k-points): 72 s on 16 vCPUs (Intel Xeon).", "r²SCAN DFPT Raman tensors and χ⁽²⁾ with their ground state (8 atoms, 4×4×4 k-mesh, 7×7×7 k-mesh for the density and further k-points of its own for the field's response): 2.1 min on 16 vCPUs (Intel Xeon).", "Together these used 64 vCPU-minutes."]}}